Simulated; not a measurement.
{"formula": "Ca2Cu3AgGe4", "space_group": "P-4m2", "property": "optical response and colour of a metal", "method": {"name": "r²SCAN", "program": "dft", "known_error": "In our tests on 21 metals, its reflectance near 633 nm missed the measured one by 4 percentage points in the median, but by 19 to 28 in copper, TiN and AuAl₂, and in an earlier test by 38 in VN."}, "notes": ["The spectrum is that of independent particles, without local fields or spin–orbit coupling. The free electrons' damping isn't calculated, but taken as 0.1 eV. The transitions between bands are smeared by 0.1 eV, and their lifetimes, which would smooth peaks and dips, are left out.", "A reflectance is a flat surface's at normal incidence, and the colour is that of its mirror reflection in daylight. They and ε are means over polarisations. The film is free-standing and has that mean ε, and the sunlight is AM1.5G. The sphere is far smaller than the wavelength, and a value for a range is a mean over photon energy. The dip is the lowest clear local minimum from 390 to 750 nm, and its place is only rough.", "r²SCAN puts the filled d bands of Cu too high, so any transitions from them begin too low, in a true metal by some tenths of an eV.", "The lowest plasmon is taken as the first energy at which ε₁ rises through zero with an ε₂ under 2, or under 5 if that zero is sharp. The strongest peak of energy loss can lie far higher. Over 8 eV ε₁ often grazes zero, so the plasmon can be many eV wide, and another zero could have counted. Its energy hasn't been tested against measurement."], "structure": {"cell": {"a": 4.165, "c": 10.387}, "sites": [["Ca", "2g", 0, 0.5, 0.2519], ["Cu", "1a", 0, 0, 0], ["Cu", "2g", 0, 0.5, 0.6287], ["Ag", "1b", 0.5, 0.5, 0], ["Ge", "1c", 0.5, 0.5, 0.5], ["Ge", "1d", 0, 0, 0.5], ["Ge", "2g", 0, 0.5, 0.8571]], "relaxed_in": "r²SCAN", "starting_structure": "a calculated one from the Alexandria database"}, "values": {"unscreened_plasma_energy_of_free_electrons_eV": 5.75, "least_unscreened_plasma_energy_over_polarisations_eV": 5.33, "polarisation_of_plasmon_and_onset": "across c", "lowest_plasmon_eV": 13.97, "interband_onset_eV": null, "reflectance_percent": {"450 nm": 32, "550 nm": 60, "633 nm": 72, "650 nm": 73}, "permittivity_at_633_nm": {"ε1": -11, "ε2": 8.5}, "dip_in_reflectance": {"wavelength_nm": 450, "reflectance_percent": 32}, "interband_ε2": {"0.5 eV": 56, "0.75 eV": 33, "1 eV": 24, "1.25 eV": 26, "1.5 eV": 20, "2 eV": 7.6, "3 eV": 8.1, "5 eV": 7.5}, "plasmonic_quality_−ε1/ε2_at_633_nm": 1.3, "colour_CIELAB": {"L*": 82, "a*": 3, "b*": 28, "C*": 28}, "sunlight_absorbed_by_an_opaque_piece_percent": 33, "daylight_through_a_10_nm_film_percent": 49, "width_of_hyperbolic_range_eV": 0.0, "absorption_of_a_small_sphere_in_water_um2_per_um3": {"400 to 700 nm": 28, "700 to 1350 nm": 4.2}, "mean_interband_ε2_from_800_to_2500_nm": 30}, "ground_state": {"method": "r²SCAN", "program": "dft", "energy_above_hull_meV_per_atom": 69, "magnetic_order": "none"}, "notes_on_the_results": {"notes": ["The free electrons' plasma energy is 5.75 eV (6.0 across c and 5.3 along c). The plasmon is given for light polarised across c, where the crystal conducts best. That polarisation's ε₁ first rises through zero at 2.69 eV, but with an ε₂ of 5.6 that is too damped to count as a plasmon. The lowest zero that is sharp, or has little loss, is the plasmon at 13.97 eV.", "Up to 8 eV, the mean ε₂ of the transitions between bands has a local peak of 11 at 3.4 eV. For light polarised across c, the ε₂ of the transitions between bands is already over 1 at 0.3 eV, the lowest energy that is looked at, so no onset is given. A clear window, in which it stays under 1 just above the plasmon, is looked for only where the plasmon lies under 5 eV.", "At 633 nm, depending on the polarisation, it reflects 75% across c and 67% along c, a contrast of 8 points.", "Between 0.5 and 5 eV, a small sphere of it in water absorbs with its most prominent peak at 2.49 eV, where its cross-section for each volume is 45 μm² per μm³ and ε is −3.3 + 5.2i for the polarisation that absorbs most. By 5 eV that cross-section has risen further, to 71. The sphere's plasmon needs ε₁ near −3.5 and a small ε₂.", "From 3.40 eV to 3.78 eV, ε₁ is negative for one polarisation and positive for another, and that is the widest of several such stretches. But to count as hyperbolic it has to be larger in size than ε₂ in both, and no such range is 0.05 eV wide. Within that stretch it comes nearest at 3.67 eV, where ε is −0.73 + 10i across c and 0.75 + 11i along c."]}, "run_times": {"this_property": ["r²SCAN single point with independent-particle optics (10 atoms, 384 k-points, 192-point k-mesh for the optics, 142 bands, k·p interpolation between the k-points): 97 s on 4 vCPUs (AMD EPYC)."]}}